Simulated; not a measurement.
{"formula": "SrAu4Ga2Al", "space_group": "R-3m", "property": "orbital make-up of the electronic states", "method": {"name": "r²SCAN, with Löwdin's projections of the states", "program": "our DFT code", "known_error": "In our tests on 61 crystals, our DFT code and VASP agreed within 0.05 eV on a centre and 1 point on a share nine times in ten, but another choice of orbitals often changes a share by 10 to 60% of itself, and typically moves a centre by 0.1 eV, or by 0.3 for an early metal's d and 0.7 for a metal's p."}, "notes": ["Our DFT code projects the states on free atoms' orbitals, made orthogonal by Löwdin's method, and our own script averages over energy, so counts and shares are approximate.", "A shell's centre is the mean energy of the middle 80% of its filled states, over all its element's atoms, and its marks are the means around their 10% and 90% points. Its count includes its share of the bonds, so a formally empty shell has one too.", "Energies are from the Fermi level, and states are counted down to −12 eV, or −17 for Ga 4s, Ga 4p and Al 3p. A shell may have gaps between its marks, so its centre is a mean and needn't be a level. Weight in a distant band can pull a mark far out, and the centre too.", "Densities of states are of both spins, and are converged to about 5%, except beside narrow peaks and in dips. Those at the Fermi level are averaged over about 0.1 eV, so beside a steep edge they take in its tail.", "The rest of the states lies in shells that aren't named, such as most elements' outer s, or in no orbital, as between the atoms. Most metals' empty p shells aren't projected on, so their neighbours' counts and shares take in part of that weight.", "The empty d shell of Sr is projected on for the shares, and not for the counts.", "The d shell of Sr is wide enough to take in part of the neighbours' states, so its weight at the Fermi level can be too high.", "These states are calculated without spin–orbit coupling, which would split Au 5d."], "values": {"filled_shells": {"Au 5d": {"electrons_per_atom": 9.6, "centre_eV": -5.21, "lower_mark_eV": -6.7, "upper_mark_eV": -3.7}, "Ga 4s": {"electrons_per_atom": 1.5, "centre_eV": -6.18, "lower_mark_eV": -9.0, "upper_mark_eV": -1.3}, "Ga 4p": {"electrons_per_atom": 2.4, "centre_eV": -3.38, "lower_mark_eV": -7.0, "upper_mark_eV": -0.6}, "Al 3p": {"electrons_per_atom": 2.3, "centre_eV": -4.79, "lower_mark_eV": -8.5, "upper_mark_eV": -0.7}}, "states_at_the_fermi_level_per_eV_per_atom": 0.28, "mean_states_per_eV_per_atom_in_ranges_from_the_fermi_level": {"−1.5 to 0 eV": 0.32, "−0.3 to 0 eV": 0.29, "0 to 0.3 eV": 0.29, "0 to 1.5 eV": 0.33}, "shares_at_the_fermi_level_percent": {"Ga 4p": 26, "Sr 4d": 17, "Au 5d": 13, "Al 3p": 13, "Ga 4s": 8, "the rest": 23}, "states_at_the_fermi_level_per_eV_per_atom_of_its_element": {"Sr 4d": 0.38, "Au 5d": 0.073, "Ga 4s": 0.092, "Ga 4p": 0.3, "Al 3p": 0.29}}, "structure": {"cell": {"a": 4.442, "c": 28.32}, "sites": [["Sr", "3a", 0, 0, 0], ["Au", "6c", 0, 0, 0.141], ["Au", "6c", 0, 0, 0.4075], ["Ga", "6c", 0, 0, 0.2512], ["Al", "3b", 0, 0, 0.5]], "relaxed_in": "r²SCAN", "starting_structure": "a calculated one from the Alexandria database"}, "ground_state": {"method": "r²SCAN", "program": "our DFT code", "energy_above_hull_meV_per_atom": 86, "magnetic_order": "none"}, "notes_on_the_results": {"notes": ["Within 1.5 eV of the Fermi level the density of states, per eV and atom and averaged over about 0.1 eV, is highest (0.45) at +0.75 eV. Within 1.5 eV of the Fermi level it is lowest (0.28) at −0.15 eV."]}, "run_times": {"this_property": ["Our DFT code, r²SCAN single point with density of states, 2 runs (8 atoms, 9×9×9 k-mesh, 17×17×17 k-mesh for the density of states): 26 to 33 s each on 16 vCPUs (AMD EPYC).", "Of these, the runs added for the analysis of the shells (methods run: r²SCAN) used 6.9 vCPU-minutes.", "Of these, the runs added for the analysis of the Fermi level (methods run: r²SCAN) used 8.8 vCPU-minutes.", "A calculation may also rest on runs that weren't added for it."]}}